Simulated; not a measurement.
{"formula": "Pd8Bi2Sb", "space_group": "C2/m", "property": "electric field gradients and quadrupole couplings", "method": {"name": "r²SCAN", "program": "our DFT code", "known_error": "In our tests on 74 crystals, 83 quadrupole couplings of various elements lay typically 10% from the measured ones, and within 25% four times in five, though small ones can be far off."}, "notes": ["The gradients are for atoms at rest. Vzz is the tensor's principal value of largest size. A coupling is the size of eQVzz/h, for the isotope's tabulated quadrupole moment Q (Stone, IAEA, INDC(NDS)-0833, 2021, and for Bi arXiv:2503.19488). A site's number counts its element's sites in the structure's order. The gradients are calculated with harder PAW data than usual, which can change the gradients at elements other than Bi by about a tenth.", "Spin–orbit coupling is left out, which can move the gradients at and beside Bi and Sb. In our tests it moved some heavy elements' by next to nothing, and Bi's in Bi₂Se₃ by over half."], "caution": "Some of these results are doubtful; see the notes after them.", "values": {"sites": {"Pd1": {"Vzz_1e21_V_per_m2": 3.88, "asymmetry": 0.09, "isotope": "105Pd", "quadrupole_coupling_size_MHz": 62.0, "highest_NQR_line_MHz": 18.6}, "Pd2": {"Vzz_1e21_V_per_m2": 2.59, "asymmetry": 0.83, "isotope": "105Pd", "quadrupole_coupling_size_MHz": 41.4, "highest_NQR_line_MHz": 11.3}, "Pd3": {"Vzz_1e21_V_per_m2": 3.14, "asymmetry": 0.88, "isotope": "105Pd", "quadrupole_coupling_size_MHz": 50.1, "highest_NQR_line_MHz": 13.5}, "Pd4": {"Vzz_1e21_V_per_m2": 4.24, "asymmetry": 0.89, "isotope": "105Pd", "quadrupole_coupling_size_MHz": 67.6, "highest_NQR_line_MHz": 18.2}, "Bi": {"Vzz_1e21_V_per_m2": -16.9, "asymmetry": 0.4, "Vzz_axis": "at 12° to its shortest bond (to Pd)", "isotope": "209Bi", "quadrupole_coupling_size_MHz": 172, "highest_NQR_line_MHz": 28.3}, "Sb": {"Vzz_1e21_V_per_m2": -6.42, "asymmetry": 0.26, "isotope": "121Sb", "quadrupole_coupling_size_MHz": 84.3, "highest_NQR_line_MHz": 25.0}}}, "structure": {"cell": {"a": 15.063, "b": 4.271, "c": 6.231, "beta": 106.16}, "sites": [["Pd", "4i", 0.0837, 0, 0.4409], ["Pd", "4i", 0.1676, 0, 0.9214], ["Pd", "4i", 0.3453, 0, 0.7952], ["Pd", "4i", 0.4697, 0, 0.2474], ["Bi", "4i", 0.3004, 0, 0.3356], ["Sb", "2a", 0, 0, 0]], "relaxed_in": "r²SCAN", "starting_structure": "a calculated one from the Alexandria database"}, "ground_state": {"method": "r²SCAN", "program": "our DFT code", "energy_above_hull_meV_per_atom": 28, "magnetic_order": "none"}, "notes_on_the_results": {"notes": ["By Löwdin's projections, Bi's p orbital along the axis of Vzz holds 1.10 electrons, and the two across it 1.03 each on average. These counts move charge from anions to cations, so they compare only between sites with like neighbours, and to about 0.03 electron. In our tests an imbalance of under 0.2 electron followed the gradient poorly.", "The gradient at Pd1, Pd2, Pd3 and Pd4 is what is left of large parts that cancel. In our repeats of gradients over 0.3 × 10²¹ V/m² that passed our other checks, our DFT code's and VASP's sizes differed by over a quarter at 3 of 36 sites of Pd and 12 of 55 of Pt.", "At Pd1, Pd2, Pd3, Pd4 and Sb, a coarser mesh of k-points may change the gradient by up to a quarter, or by 0.04 × 10²¹ V/m² where it is small.", "Where the asymmetry is near 1, Vzz's sign and axis say little."]}, "run_times": {"this_property": ["Our DFT code, r²SCAN single point with electric field gradients, 2 runs (11 atoms, 800 eV cutoff): 38 s (450 k-points) and 91 s (1,080 k-points) on 16 vCPUs (AMD EPYC).", "Our DFT code, r²SCAN single point (11 atoms, 450 k-points): 22 s on 16 vCPUs (AMD EPYC).", "Together these used 40 vCPU-minutes."]}}